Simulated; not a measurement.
{"formula": "CsMnPuCl6", "space_group": "P312", "property": "relaxed structure and formation energy", "method": {"name": "r²SCAN+U+rVV10 (U = 1.7 eV on Mn)", "program": "dft", "known_error": "On oxides and halides with a U in our tests, it missed measured formation enthalpies by 0.03 eV per atom and volumes by 2% on average."}, "notes": ["A learned potential took the relaxation's first steps, and DFT finished it. No distortion of lower symmetry was looked for, except any that an order of spins or orbitals brings, so the crystal may be unstable against one.", "The values with spin–orbit coupling rest on a further run, with no atom moved and the spins started along c. All the others leave it out. With Pa to Cm we haven't tested the coupling's effect on the formation energy against measurement, and it can differ much between functionals and between programs.", "The hull is built from a list of measured and predicted phases of these elements, in the same method. Most of those were relaxed by a learned potential and then loosely by DFT, which in a few left the potential's cell as it was.", "The energies of the metals with a U, and of O₂, F₂ and Cl₂, each have a shift that is fitted to measured formation enthalpies.", "The density takes Pu's mass number as 244.", "Our list of phases has no other structure of this formula, so none was compared.", "A partly filled 5f shell has several states in r²SCAN, and a calculation can end in one that is up to 0.1 eV per atom above the lowest, with another gap and another ranking of the magnetic orders.", "The moments on plutonium are the spins alone, without the orbital moment, which opposes the spin and is usually as large or larger. The real moments on plutonium, and their order, may be quite different, or they may vanish. With five 5f electrons plutonium's real moment is about 1 μB at most, and with six it is zero, so a larger spin here doesn't mean a larger real moment.", "Plutonium has no stable isotope, so this crystal is radioactive.", "With spin–orbit coupling a gap in r²SCAN+U+rVV10 is usually too narrow, so it needn't be nearer the real one than the gap without.", "r²SCAN+U+rVV10 can choose the wrong magnetic order, or give one to a crystal that really has none."], "caution": "Some of these results are doubtful; see the notes after them.", "values": {"formation_energy_eV_per_atom": -2.111, "energy_above_hull_meV_per_atom": 70, "band_gap_eV": 1.09, "gap_is_direct": true, "least_direct_gap_eV": 1.09, "density_g_per_cm3": 3.46, "volume_Å3_per_atom": 34.33, "magnetic_order": "ferrimagnetic", "kind_of_order_is_decided_in_this_method": true, "net_moment_μB_per_formula_unit": 0.0, "formation_energy_with_spin_orbit_eV_per_atom": -2.1, "band_gap_with_spin_orbit_eV": 0.94, "dimensions_of_bonding": 3, "is_polar": false, "nearest_neighbours_Å": {"Mn–Cl": 2.55, "Pu–Cl": 2.72, "Cs–Cl": 3.43}, "neighbours": {"Cs": "6 Cl at 3.43 Å [CsCl₆ octahedron, angles 80 to 102°]", "Mn": "6 Cl at 2.55 Å [MnCl₆ octahedron, angles 86 to 96°]", "Pu": "6 Cl at 2.72 Å [PuCl₆ octahedron, angles 79 to 96°]", "Cl": "1 Mn at 2.55 Å, 1 Pu at 2.72 Å and 1 Cs at 3.43 Å"}, "shortest_distances_of_other_pairs_Å": {"Mn–Pu": 3.96}, "lowest_mixture_of_other_formulas": [{"formula": "CsMnCl3", "space_group": "R-3m", "share_of_atoms": 0.556, "formation_energy_eV_per_atom": -1.982, "structure_is_from": "the Materials Project"}, {"formula": "PuCl3", "space_group": "P6_3/m", "share_of_atoms": 0.444, "formation_energy_eV_per_atom": -2.43, "structure_is_from": "the Materials Project"}], "energy_above_that_mixture_meV_per_atom": 70}, "structure": {"cell": {"a": 6.866, "c": 7.567}, "sites": [["Cs", "1a", 0, 0, 0], ["Mn", "1d", "1/3", "2/3", 0.5], ["Pu", "1f", "2/3", "1/3", 0.5], ["Cl", "6l", 0.0195, 0.3812, 0.6976]], "relaxed_in": "r²SCAN+U+rVV10 (U = 1.7 eV on Mn)", "before_relaxation": {"source": "a calculated one from the Alexandria database", "space_group": "P312", "cell": {"a": 6.971, "c": 7.681}, "sites": [["Cs", "1a", 0, 0, 0], ["Mn", "1d", "1/3", "2/3", 0.5], ["Pu", "1f", "2/3", "1/3", 0.5], ["Cl", "6l", 0.0193, 0.3862, 0.6932]]}}, "notes_on_the_results": {"notes": ["Through its 6 Cl, Mn shares edges with 3 Pu. Through its 6 Cl, Pu shares edges with 3 Mn. That count leaves out Cs.", "The formation energy is relative to bcc Cs, Mn's fitted energy, distorted δ-Pu (not its usual form, antiferromagnetic in r²SCAN+rVV10, unlike the real metal) and Cl₂'s fitted energy.", "A distortion to a lower symmetry shifts atoms by up to 0.03 Å, which is averaged out in the structure that is given.", "Occupations of the d shells' natural orbitals, out of 1 for each spin, with U = 1.7 eV on Mn: Mn, majority 1.00 × 3, 0.99 × 2 and minority 0.09 × 2, 0.02 × 3.", "The band gap is direct, at M. Both edges of the gap belong to the spin of the negative moments. r²SCAN puts the filled 5f levels of plutonium too high and the empty ones too low, so the real gap may be much wider than r²SCAN's, as it was by 1.5 to 2 eV in our tests of three dioxides."]}, "run_times": {"relaxation_and_ground_state": ["The learned potential PET-OMat, first guess at the structure, which DFT may not use (9 atoms): 11 s on 4 vCPUs (AMD EPYC).", "r²SCAN+U+rVV10 single point, 11 runs (9 atoms, spin-polarised): from 71 s to 3.3 min (both of those: 4×4×4 k-mesh, light settings) on 4 vCPUs (Intel Xeon), summing to 22 min.", "r²SCAN+U+rVV10 single point, 15 runs (spin-polarised): from 28 s (18 atoms, 50 k-points, light settings) to 5.9 min (18 atoms, 72 k-points) on 16 vCPUs, summing to 31 min.", "r²SCAN+U+rVV10 search for the lowest filling of the orbitals (9 atoms, 12 k-points, spin-polarised, light settings): 3.6 min on 4 vCPUs (Intel Xeon).", "r²SCAN+U+rVV10 relaxation, 4 runs (spin-polarised): from 2.5 min (9 atoms, 150 k-points, 8 steps) to 5.7 min (18 atoms, 24 k-points, 6 steps) on 16 vCPUs (Intel Xeon), summing to 19 min.", "r²SCAN+U+rVV10 single point with band energies, 2 runs (9 atoms, 144 k-points, spin-polarised): 1.9 min (bands at 30 k-points) and 2.0 min (bands at 78 k-points) on 16 vCPUs (Intel Xeon).", "r²SCAN+U+rVV10 single point with band energies (9 atoms, 3×3×3 k-mesh, bands at 16 k-points, spin-polarised): 2.9 min on 4 vCPUs (Intel Xeon).", "r²SCAN+U+rVV10+SOC single point with band energies, 2 runs (9 atoms, 3×3×3 k-mesh): 4.3 min (bands at 16 k-points) and 11 min (with a search for the band edges over many further k-points) on 16 vCPUs (Intel Xeon).", "Together these used 20 vCPU-hours."]}}